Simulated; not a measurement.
{"formula": "Zr2CoSn2", "space_group": "C2/m", "property": "Bader charges", "method": {"name": "r²SCAN, with Bader's analysis of the density", "program": "our DFT code", "known_error": "In our tests on over 100 crystals, our DFT code's and VASP's mean charges of an element differed by 0.01 e in the median, and by about 0.3 e at most, in perchlorates, where our DFT code's match a calculation with all the electrons."}, "notes": ["Sites are numbered by element in the order of the structure's list, and are given only where an element's atoms differ by 0.05 e or more.", "A Bader charge is not an oxidation state: in a salt it's usually smaller, and in an alloy it also counts how the atoms share the space.", "Our own script averages the atoms' charges, and gives any maximum of the density on a bond between two like atoms of a non-metal or metalloid to those atoms.", "Electrons between the atoms, as in an electride, count as an atom's unless the density has a maximum there.", "The values leave out spin–orbit coupling.", "The remaining notes are on the crystal's structure and ground state.", "r²SCAN puts the magnetic metals Cr, Fe and Co too low in energy beside many of their compounds, so one that has been made can seem unstable, most of all where that element is among its competing phases.", "r²SCAN can give a metal moments that are too large, or that the real one lacks, and can choose the wrong order."], "caution": "The crystal's structure or ground state is in some doubt; see the notes after the results.", "values": {"mean_charges_e": {"Zr": 1.36, "Co": -0.96, "Sn": -0.88}, "charges_of_unlike_sites_e": {"Sn1": -0.57, "Sn2": -1.2}, "mean_basin_volumes_Å3": {"Zr": 16.4, "Co": 17.1, "Sn": 25.5}}, "structure": {"cell": {"a": 10.417, "b": 4.132, "c": 10.452, "beta": 116.37}, "sites": [["Zr", "4i", 0.0148, 0, 0.1733], ["Zr", "4i", 0.1825, 0, 0.6273], ["Co", "4i", 0.2846, 0, 0.1863], ["Sn", "4i", 0.3397, 0, 0.9507], ["Sn", "4i", 0.4567, 0, 0.6145]], "relaxed_in": "r²SCAN", "starting_structure": "a calculated one from the Alexandria database"}, "ground_state": {"method": "r²SCAN", "program": "our DFT code", "energy_above_hull_meV_per_atom": 75, "magnetic_order": "antiferromagnetic"}, "notes_on_the_results": {"notes": ["The remaining notes are on the crystal's structure and ground state.", "A non-collinear magnetic order, of which none was calculated, is likely to be lower."]}, "run_times": {"this_property": ["Our DFT code, r²SCAN single point with Bader charges (20 atoms, 256 k-points, spin-polarised): 2.7 min on 16 vCPUs (Intel Xeon)."]}}